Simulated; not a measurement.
{"formula": "CaNi2O4", "space_group": "P2/c", "property": "band gap", "method": {"name": "HSE06, without phonons or spin–orbit coupling", "program": "dft", "known_error": "In our tests on 44 magnetic insulators of 3d metals, HSE06 missed the measured gap, mostly an edge of absorption, by 0.7 eV on average, and was usually too wide."}, "notes": ["Coordinates of k are in the reciprocal axes of the conventional cell.", "The remaining notes are on the crystal's structure and ground state.", "r²SCAN+U can choose the wrong magnetic order, or give one to a crystal that really has none.", "With a U, an order of the d orbitals can distort a crystal far more than it really does."], "caution": "The crystal's structure or ground state is in some doubt; see the notes after the results.", "structure": {"cell": {"a": 5.841, "b": 4.939, "c": 11.923, "beta": 114.74}, "sites": [["Ca", "2e", 0, 0.1367, 0.25], ["Ca", "2f", 0.5, 0.5277, 0.25], ["Ni", "2a", 0, 0, 0], ["Ni", "2d", 0.5, 0, 0], ["Ni", "4g", 0.2415, 0.4962, 0.9915], ["O", "4g", 0.1161, 0.3222, 0.0987], ["O", "4g", 0.1967, 0.1741, 0.9033], ["O", "4g", 0.3019, 0.1838, 0.586], ["O", "4g", 0.3861, 0.3276, 0.3969]], "relaxed_in": "r²SCAN+U (U = 2.4 eV on Ni)", "starting_structure": "a calculated one from the Materials Project"}, "values": {"band_gap_eV": 2.24, "gap_type": "direct", "valence_top_at": "zone-boundary point k = (0, 0.5, 0)", "conduction_bottom_at": "zone-boundary point k = (0, 0.5, 0)", "least_direct_gap_eV": 2.24, "sizes_of_the_largest_moments_within_atomic_spheres_μB": {"Ni": 0.88, "O": 0.15}}, "ground_state": {"method": "r²SCAN+U", "program": "dft", "energy_above_hull_meV_per_atom": 7, "band_gap_eV": 0.74, "magnetic_order": "ferrimagnetic", "kind_of_order_is_decided_in_this_method": false}, "notes_on_the_results": {"notes": ["Both edges belong to the majority spin.", "The remaining notes are on the crystal's structure and ground state.", "The crystal's relaxation began in space group Pmmn with 28 atoms in the primitive cell, and didn't keep that symmetry.", "The magnetic order is undecided, since the lowest states are too close to rank with confidence.", "The gap depends on the order: in r²SCAN+U and on the same k-points, another state, with a net moment of 1.5 μB per formula unit, has a gap that is 0.25 eV narrower.", "Against the structure on which the magnetic orders were first compared, the lowest one's relaxation strains the crystal by up to 4.4% and shifts atoms by up to 0.27 Å."]}, "run_times": {"this_property": ["HSE06 single point with band energies (28 atoms, 24 k-points, bands at 5 k-points, spin-polarised): 2.2 min on 16 vCPUs (AMD EPYC)."]}}